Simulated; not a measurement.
{"step": "SiH3N(CH3)2* → N(CH3)2* + SiH3*", "covered_by": "(Cp)*, 3 in the cell, or 1.9 a nm²", "abbreviations": {"Cp": "cyclopentadienyl, C5H5"}, "face": "NiSi(111)", "about": "Part of a network of reactions for the thermal atomic layer deposition of NiSi on itself. The slab was cut from the crystal at rev-vdW-DF2's lattice (a = 5.156, b = 3.364, c = 5.600 Å), and is 8.2 Å thick, with its lowest 57% of atoms held and Ni and Si outermost. In rev-vdW-DF2 it had the lowest surface energy, by only 1 to 3%, of 39 endings of 9 low-index faces that aren't polar, each in its smallest cell, at chemical potentials midway between those of the film's equilibria with its two neighbouring solids. In rev-vdW-DF2's tests of this slab with Cl, CO and an adatom, a finer k-mesh than the energies' moved an energy of adsorption by up to 0.01 eV (0.8%), a wider cell (where the site was the same) by 0.009 eV (0.7%), and more held layers by 0.03 eV (2.3%), where the percentages are of those energies' mean size.", "method": "Plane-wave PAW DFT in our DFT code. rev-vdW-DF2 made the structures and vibrations, from starts that learned potentials proposed, and r²SCAN+rVV10, optB88-vdW and RPBE are single points on those structures. optB88-vdW is close kin to rev-vdW-DF2, so their agreement shows little. RPBE has no dispersion, so it binds large fragments too weakly, to the slab and to each other. A star marks what is adsorbed. Energies are electronic, with no zero-point energy unless they say so. PET-MAD ran with D3 dispersion. The slab is Ni56Si64, with its lowest 68 atoms held, in a cell of 1.54 nm² by 25 Å, with a dipole correction. Its k-mesh is 2×2 shifted for structures and 3×3 shifted for energies, which are extrapolated from a Gaussian smearing of 0.2 eV. Each energy had a search for lower electronic states. rev-vdW-DF2's also tested for a magnet, and the other methods have spin only where it found one. In a bond or a structure the slab's atoms are marked (s) and the layer's (l), and z is from the slab's highest atom under the layer alone. Atoms count as bonded within 1.22 times the sum of their covalent radii plus 0.1 Å, and hollows of different stacking aren't told apart. Wavenumbers are with the slab held still, so by the reduced mass the stretch of a bond to one of its atoms is too low, by up to about half where that atom is much the lighter. The layer is held still too, so the stretch of a heavy atom's bond to one of its light atoms can be several times too low. The layer's copies are spectators, and whatever the equation names is added to them. Every structure has that same count, which stay whole on the slab but are arranged anew, and its energy is taken against the layer alone, as its own search arranged it, which needn't be the lowest way. What is added can squeeze the spectators into the rest of a small cell, which can cost more than on a wide face at this coverage. Only a metal atom that is added, bare or in a complex, may bond to spectators, and not if one of its ligands is their like. Any other bond to one counts as another species, and so as another step. Whether such a layer would form, or last at a process's temperature, isn't tested here. Each reactant and product is at its lowest found, in a cell of its own with the whole layer. But SiH3N(CH3)2* was sought by landing the free molecule, so a lower form may lie behind a barrier. A path may pass through such a form, and the values still count from the given one.", "the_layer_alone_in_rev-vdW-DF2": {"copies_by_their_bonds": {"C to 1 Si (×3)": 3}}, "search": "The learned potential PET-MAD began 18 scans and 40 guesses with the bonds half made, tried tops in 112 further arrangements of the spectators, and refined the lowest. DFT tried 2 of its lowest paths, and a lower one may exist. Moves between sites, of the spectators too, are taken to be faster than the step.", "known_errors": ["Against 15 barriers of small molecules on Ru, Rh, Ir and NiAl, derived from measurements (three are those of functionals that match molecular beams, one of them RPBE), the mean absolute error was 0.41 eV (46% of the mean size) in rev-vdW-DF2, 0.50 (55%) in r²SCAN+rVV10, 0.35 (39%) in optB88-vdW and 0.16 (18%) in RPBE. On average rev-vdW-DF2 put the 7 from the gas 0.56 eV (77%) too low, the 5 splittings on the surface 0.29 eV (31%) too low and the 3 recombinations 0.28 eV (22%) too high. In rev-vdW-DF2, 29 differences between them of over 0.2 eV (0.87 on average) were 58% off, and 86% had the right sign. So rev-vdW-DF2 missed our pass mark (0.2 eV and 25%, with differences under 50% off and 85% right in sign). RPBE met it. Trends between faces are barely tested. No measured case had a halogen, a precursor or a large ligand, or was on Mo or a silicide.", "That check is of clean faces. Among spectators only two values were checked, water's binding among O on Ru and CO's barrier to burning among O on Rh (with 0.44 of a layer, against the measured 0.5), and the mean absolute error was 0.18 eV (20% of the mean size) in rev-vdW-DF2, 0.33 (37%) in r²SCAN+rVV10, 0.18 (21%) in optB88-vdW and 0.27 (30%) in RPBE. These are too few for a pass.", "A lower arrangement may exist. A fragment that is no step's reactant has seldom had such a start.", "Of 161 random states and tops on covered faces, a search twice as long from another seed found one lower by over 0.1 eV for 29 (18%), by 1.12 eV at most, and only a higher one for 25. It found one for 1 of the 2 that had none.", "In 14 random cases with no spin in the narrower cells, VASP's r²SCAN+rVV10 gave the saddles' heights over their two ends within 0.008 eV of this program's on average (1.0% of their mean size), and 0.04 eV at worst."], "outcome": "The top is a saddle that was converged on DFT's forces, with a negative curvature along its mode. DFT relaxations from its two sides gave the structures before and after it. Those could stop at 0.05 eV/Å, so either may be a shelf and no true minimum.", "top_above_the_reactants_eV": {"covered": {"r²SCAN+rVV10": 0.38, "optB88-vdW": 0.46, "RPBE": 0.57}, "clean": {"r²SCAN+rVV10": -0.22, "optB88-vdW": -0.04, "RPBE": -0.11}}, "top_above_the_free_molecule_eV": {"covered": {"r²SCAN+rVV10": -0.49, "optB88-vdW": -0.45, "RPBE": 1.04, "signs": "differ, but only by RPBE's"}, "clean": {"rev-vdW-DF2": -1.34, "r²SCAN+rVV10": -1.62, "optB88-vdW": -1.28, "RPBE": -0.19}}, "rise_of_the_top_from_the_clean_face_eV": {"r²SCAN+rVV10": 1.13, "optB88-vdW": 0.83, "RPBE": 1.23, "signs": "agree"}, "rates": {"about": "By transition-state theory, at kT/h over the highest in free energy of the top and the two sides, with no tunnelling, diffusion or count of equivalent paths. Where two fragments meet, a constant is per site, and is to be multiplied by both coverages. The adsorbate's atoms vibrate harmonically on a rigid slab, with imaginary modes and those under 50 cm⁻¹ raised to that, which understates the entropy of what is loosely bound. They leave out the layer's own vibrations and the entropy of its arrangements. The products apart have no energy here, so no rise to them is counted.", "°C": [200, 300, 400], "forward": {"rev-vdW-DF2_zero_point_change_to_the_top_eV": -0.01, "rev-vdW-DF2_prefactor_over_the_top_at_300_°C_per_s": "1.1e+12", "log10_rate_constant_per_s": {"rev-vdW-DF2": [8.0, 8.7, 9.2], "r²SCAN+rVV10": [8.1, 8.8, 9.3], "optB88-vdW": [7.3, 8.1, 8.7], "RPBE": [6.2, 7.2, 7.9], "range": [1.9, 1.6, 1.4], "range_without_RPBE": [0.8, 0.7, 0.6]}}, "from_the_gas": {"about": "Of an ideal gas that is trapped at every collision, and then either leaves or takes this step, on 15 sites a nm². It assumes a free way to where the path begins, which may be a ready hole in the layer, so the real chance may be orders of magnitude lower.", "collisions_per_site_and_s_at_10_Pa": [9300.0, 8500.0, 7800.0], "log10_chance_per_collision_if_the_way_in_is_free": {"rev-vdW-DF2": [-3.4, -3.8, -4.1], "r²SCAN+rVV10": [-1.8, -2.5, -3.0], "optB88-vdW": [-2.2, -2.9, -3.3], "RPBE": [-18.0, -15.9, -14.4], "range": [16.2, 13.4, 11.4], "range_without_RPBE": [1.6, 1.3, 1.1]}}}, "in_rev-vdW-DF2": {"apart": {"SiH3N(CH3)2*": "N to 1 Si", "SiH3*": "Si to 1 Si"}, "along_the_path": {"before": {"eV_against_the_top_on_the_structures_mesh": -0.37, "parting_N5–Si10_Å": 1.83, "bonded": "N to 1 Si"}, "top": {"eV_against_the_top_on_the_structures_mesh": 0.0, "parting_N5–Si10_Å": 2.02, "bonded": "N to 1 Si; Si to 1 Ni and 1 Si"}, "after": {"eV_against_the_top_on_the_structures_mesh": -0.41, "parting_N5–Si10_Å": 3.08, "bonded": "N to 1 Si; Si to 1 Ni"}}, "at_the_top": {"bonds_to_the_slab_Å": {"N5–Si(s)": [1.88], "Si10–Ni(s)": [2.67], "Si10–Si(s)": [2.85]}, "own_bonds_Å": {"C1–N5": 1.48, "N5–C6": 1.48, "N5–Si10": 2.02, "Si10–H11": 1.52, "Si10–H12": 1.5, "Si10–H13": 1.49}, "bader_charge_e": -0.41, "bader_charges_e": {"C1": 0.28, "N5": -1.47, "C6": 0.28, "Si10": 2.33}, "work_function_eV": {"the_layer_alone": 3.72, "with_it": 3.83}, "wavenumbers_cm-1": "138i 100 128 130 209 229 251 261 291 314 374 412 488 521 673 855 884 935 1001 1066 1081 1102 1138 1202 1373 1400 1407 1418 1430 1438 1985 2108 2149 2908 2922 2976 2985 3018 3064", "to_the_nearest_spectators_Å": ["H13–H(l) 1.81", "H2–H(l) 2.57", "Si10–H(l) 2.72"], "structure_Å": "C1 0.00 0.00 2.58; H2 0.00 -1.03 2.19; H3 0.28 0.00 3.65; H4 -1.01 0.42 2.47; N5 0.98 0.84 1.84; C6 0.84 2.22 2.33; H7 -0.20 2.56 2.20; H8 1.11 2.27 3.40; H9 1.49 2.89 1.76; Si10 2.80 0.05 2.26; H11 2.61 0.72 3.61; H12 2.31 -1.36 2.37; H13 4.29 -0.02 2.31; Si(s) 1.18 0.66 -0.02; Ni(s) 3.47 0.45 -0.30; H(l) 5.97 -0.69 2.39; H(l) 0.04 -3.60 2.32; H(l) 4.31 2.10 3.23"}}, "notes": ["Some of the clean face's values are from a cell of another width.", "The two faces' tops are bound in unlike ways, so their difference includes a change of path.", "Where a top lies below the reactants or the products, the barrier is only the rise to the higher of those.", "In RPBE the reactant lies above the free molecule at this structure, so barriers and rates from that state mean little there."], "doubts": ["The barrier to getting through the layer from the gas has no estimate here, and may be what limits this step.", "Some of these results are doubtful; see the notes after them."], "notes_on_the_results": {"doubts": ["In rev-vdW-DF2 1 of 5 starts of SiH3N(CH3)2* didn't stay as they were. The lowest of those became SiH2N(CH3)2* + H*, 0.32 eV below the given state, which may be short-lived.", "In rev-vdW-DF2 1 of 5 starts of SiH3N(CH3)2* on the clean face didn't stay as they were. The lowest of those became SiH2N(CH3)2* + H*, 0.48 eV below the given state, which may be short-lived.", "On PET-MAD 13 of 112 starts of SiH3N(CH3)2* on the clean face broke up, so it may split as it lands. Its state is only the lowest that stayed whole."]}, "run_times": ["a search for a fragment's layers with the learned potential PET-MAD (200 atoms): 3,803 s on 16 vCPUs (AMD EPYC).", "anneals by molecular dynamics, and relaxations with a learned potential, and not DFT (150 atoms): 98 s on one shared H100.", "relaxations with a learned potential, and not DFT (150 atoms): 2 s on one shared H100.", "rev-vdW-DF2 relaxation of a slab in our DFT code, 4 runs (150 atoms): 101 to 175 s each on 16 vCPUs (AMD EPYC).", "rev-vdW-DF2 single point on a slab in our DFT code, with a search for lower electronic states, 4 runs (150 to 163 atoms): 44 to 1,449 s each on 16 vCPUs (AMD EPYC, Intel Xeon).", "a search for a fragment's poses with the learned potential PET-MAD (133 atoms): 1,913 s on 16 vCPUs (Intel Xeon).", "a search for a step's saddles with the learned potential PET-MAD, 2 runs (133 to 163 atoms): 4,281 to 8,733 s each on 16 vCPUs (AMD EPYC, Intel Xeon).", "a search for a fragment's poses among spectators with the learned potential PET-MAD (163 atoms): 3,928 s on 16 vCPUs (Intel Xeon).", "rev-vdW-DF2 search for a saddle and its ends in our DFT code, with the learned potential PET-MAD choosing the steps (163 atoms): 14,841 s on 16 vCPUs (Intel Xeon).", "r²SCAN+rVV10 single point on a slab in our DFT code, with a search for lower electronic states, 2 runs (150 to 163 atoms): 242 to 278 s each on 16 vCPUs (AMD EPYC).", "optB88-vdW single point on a slab in our DFT code, with a search for lower electronic states, 2 runs (150 to 163 atoms): 118 to 192 s each on 16 vCPUs (AMD EPYC, Intel Xeon).", "RPBE single point on a slab in our DFT code, with a search for lower electronic states, 2 runs (150 to 163 atoms): 74 to 289 s each on 16 vCPUs (AMD EPYC, Intel Xeon).", "rev-vdW-DF2 force constants of an adsorbate by finite differences in our DFT code, 3 runs (163 atoms): 653 to 1,623 s each on 16 vCPUs (AMD EPYC, Intel Xeon)."]}